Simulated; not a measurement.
{"film": "amorphous In–Ga–Zn oxide (In:Ga:Zn = 1:1:4)", "defect": "an oxygen vacancy", "method": "Plane-wave PAW DFT in VASP 6.6.1, with the potentials In_d, Ga_d_GW, Zn, O and H, at 450 eV, in a periodic amorphous cell of about 72 metal atoms, made self-consistent at the one k-point (¼, ¼, ¼). Each run begins with a rough one in PBEsol, which in a charged cell gives a BRMIX warning, as it starts from neutral atoms. Every run is a single point at a structure that r²SCAN relaxed in our DFT code, in a cell that a learned potential had quenched. A defect's structure is a minimum from a search about one site. It needn't be the lowest there, nor its charge the stable one. The cell has one defect for about 100 O, and a uniform background cancels any charge. Its O are matched to the perfect film's by the least movement, which also names any vacant site, and a distance from the defect is from the nearest of that site and its H. r²SCAN and LAK are meta-GGAs, and HSE06 is a screened hybrid. A shift is a core electron's binding energy, as XPS sees it, less its element's mean in the perfect cell. An initial-state shift has no hole, and is that of the depth of r²SCAN's 1s level, for the metals too. A shift with the hole comes from the cost in total energy of taking an electron from one atom's O 1s, In 3d, Ga 2p or Zn 2p shell and out of the cell, while the valence electrons relax, without spin, and the atoms and the other core electrons are held. That cost less the 1s level's depth is set against its mean over eight O, or two atoms of that metal, drawn at random from the perfect cell, and the difference is added to the initial-state shift. A defect's cell is aligned with the perfect one on the levels of the half of the atoms that lie furthest from the defect. The atoms described are any hydroxyl's O, the nearest metal to any H on metal and, where electrons are trapped, the nearby metal or pair of metals whose spheres gain most s electrons in r²SCAN. Beside an H, those must also match the metals that hold the electrons in our DFT code. If that leaves no O or no metal, the most changed one is added, which is that within 4 Å whose 1s level the defect moves most, up or down. In, Ga and Zn count as bonded to O within 2.65, 2.35 and 2.5 Å, and to H within 2.45, 2.2 and 2.25, and H to O within 1.3.", "film's_making": "The film is modelled by 6 cubic, periodic and stoichiometric cells of 156 atoms, with no surface and no hydrogen of their own. A learned potential cooled each from a melt, at 10 K/ps from 1,900 to 700 K, at no pressure. 2 more of this film's cells were dropped for beginning to crystallise. r²SCAN relaxed the cells to zero pressure, though a cube keeps a shear stress of about 1 GPa, and aged them: it put a vacancy (neutral, and +2) or a proton at each O, or a hydride beside each metal atom, relaxed, undid that and relaxed again, and kept any form that was over 0.04 eV lower with no O–O or metal–metal bond. A wider search can still find lower ones. A sputtered or ALD film isn't made so, and its structure may differ.", "known_errors": "An initial-state shift can have the wrong sign beside a defect: in our first 450 or so defects, r²SCAN's hole added 0.4 to 1.0 eV at a hydroxyl, and took 0.3 to 1.0 eV from a metal with trapped electrons, 0.2 ± 0.1 from a hydride's metal and 0.1 ± 0.2 from an O beside a vacancy. Beside a charged defect that was alone, with no free carriers, the shifts would be roughly 0.2 eV higher for each positive charge and lower for each negative one, which can be 100% of them, and that isn't added. The few drawn atoms leave the zero of the shifts with a hole unsure by about 0.04 eV, or 8% of a shift of 0.5 eV. In five defects' cells, a cutoff of 600 eV or four k-points moved r²SCAN's shifts by at most 0.01 eV, or 2% of their mean size. Between gases, such shifts were within about 5% of those of PySCF with all electrons, though each metal had only two or three gases. No larger cell was tried, and no second code has repeated a film.", "lab_check": "Against hydroxyls' measured O 1s shifts in eight crystalline hydroxides and oxyhydroxides, r²SCAN's were 14% (0.16 eV) off on average, mostly too small, which passes our bar of 25%. LAK's and HSE06's were 12% off. In amorphous InGaZnO₄, ZnGa₂O₄ and ZnAl₂O₄, seven separations of O 1s from a metal's line, less the same in that metal's own oxide, were 92% (0.23 eV) off in r²SCAN, which misses that bar, though the sources themselves scatter by 0.1 to 0.3 eV. The shifts of metal–metal bonds in GaSe and InSe had the right sign and were 33% too small, but are too few for a test. No shift at a vacancy or a hydride was checked.", "series": "XPS shifts: oxygen vacancies in amorphous In–Ga–Zn oxide (In:Ga:Zn = 1:1:4)", "cell": {"name": "cell 5, site 98", "atoms_with_no_defect": "In12 Ga12 Zn48 O84", "side_Å": 12.55, "film's_density_g/cm³": 5.7}, "charge": "+2", "metals_about_the_vacant_site_in_the_perfect_film": "InZn3", "atoms_within_4_Å_of_the_defect_or_described_below,_by_their_numbers_in_this_cell,_xyz_in_Å": "the vacant site: 0.00 0.00 0.00; Zn 51: -1.04 0.68 1.34; O 89: -1.72 0.57 -0.47; Zn 30: -1.15 -1.10 -1.20; Zn 46: 0.75 1.47 -1.38; O 105: -0.39 -1.10 2.13; In 7: 1.05 -2.03 0.84; O 131: 2.04 1.62 -0.06; O 75: -0.37 -2.71 -0.46; O 149: 0.40 1.72 2.40; O 125: 2.32 -1.82 -0.91; O 150: -0.15 -1.20 -3.00; O 141: 2.62 -0.98 1.69; O 94: -0.59 2.01 -2.56; O 82: 2.19 0.71 -2.56; Ga 21: 2.10 2.17 1.70; Zn 29: 0.62 0.03 3.49; O 116: -2.39 1.50 2.51; In 0: 2.07 -1.36 -2.93; In 11: -2.87 2.26 -1.35; Zn 57: -0.62 0.55 -3.88; Ga 18: 3.73 -1.36 0.23", "atoms": [{"line": "O 1s of atom 105", "is": "the most changed O within 4 Å", "neighbours_(and_how_many_O_each_metal_has)": "Zn at 1.96 Å (4 O), Zn at 2.04 Å (4 O), Zn at 2.05 Å (4 O), In at 2.14 Å (5 O)", "from_the_defect_Å": 2.43, "in_the_perfect_film": "Zn at 1.91 Å (4 O), Zn at 2.00 Å (4 O), Zn at 2.11 Å (4 O), In at 2.16 Å (6 O)", "moved_from_there_Å": 0.34, "initial-state_shift_in_r²SCAN_eV": 0.47, "of_which_the_change_from_the_perfect_film_eV": 0.42, "shift_with_the_hole_eV": {"r²SCAN": 0.25, "LAK": 0.24, "HSE06": 0.28}}, {"line": "Zn 2p of atom 46", "is": "the most changed metal within 4 Å", "neighbours": "O at 1.85, 1.86 and 2.01 Å; nearest metal Zn at 2.86 Å", "from_the_defect_Å": 2.15, "in_the_perfect_film": "O at 1.91, 1.93, 1.94 and 2.00 Å; nearest metal Zn at 3.01 Å", "moved_from_there_Å": 0.27, "initial-state_shift_in_r²SCAN_eV": 0.94, "of_which_the_change_from_the_perfect_film_eV": 1.3, "shift_with_the_hole_eV": {"r²SCAN": 0.65, "LAK": 0.65, "HSE06": 0.68}}], "other_atoms_within_4_Å": {"columns": "the atom (and its neighbours), its distance from the defect in Å, its initial-state shift in r²SCAN, and the change in that from the perfect film, in eV", "rows": ["Zn 51 (4 O) 1.83 0.45 -0.09", "O 89 (InZn2, was InZn3) 1.87 0.60 0.40", "Zn 30 (4 O) 2.00 0.88 0.69", "In 7 (5 O, was 6 O) 2.44 -0.41 0.25", "O 131 (InGaZn) 2.60 -0.13 0.33", "O 75 (InZn3) 2.78 -0.18 0.10", "O 149 (GaZn3) 2.98 0.30 -0.02", "O 125 (In2Ga) 3.08 -0.42 -0.01", "O 150 (InGaZn2) 3.24 0.68 0.18", "O 141 (InGaZn) 3.27 -0.42 0.18", "O 94 (InZn3) 3.31 0.23 0.07", "O 82 (In2Zn2) 3.44 -0.27 -0.12", "Ga 21 (4 O) 3.46 -0.19 -0.06", "Zn 29 (4 O) 3.55 0.24 -0.14", "O 116 (In2Zn2) 3.77 0.51 -0.29", "In 0 (5 O) 3.83 0.03 -0.10", "In 11 (6 O) 3.90 0.42 0.28", "Zn 57 (4 O) 3.96 0.19 -0.15", "Ga 18 (4 O) 3.98 -0.25 0.02"]}, "initial-state_shifts_in_r²SCAN_of_the_cell's_83_O": {"mean_change_from_the_perfect_film_of_the_11_within_4_Å_eV": 0.11, "greatest_eV": {"here": 0.77, "at_the_same_sites_in_the_perfect_film": 0.85}, "number_over_+0.8_eV": {"here": 0, "at_the_same_sites_in_the_perfect_film": 1}}, "rough_addition_to_the_shifts_beside_the_defect_if_it_were_alone,_with_no_background_or_free_carriers,_as_a_point_charge_in_the_film's_calculated_static_permittivity_eV": 0.44, "mean_seconds_for_one_hole_on_16_vCPUs,_with_the_last_two_starting_from_r²SCAN's_orbitals": {"the start in PBEsol": 226, "r²SCAN": 312, "LAK": 369, "HSE06": 2391}, "run_times": ["r²SCAN ground state, with core levels and field gradients, in VASP, 2 runs (155 to 156 atoms): 602 to 614 s each on 16 vCPUs (AMD EPYC).", "single points with a core hole in r²SCAN, then LAK, then HSE06, in VASP, 2 runs (155 atoms): 3,053 to 3,546 s each on 16 vCPUs (AMD EPYC, Intel Xeon).", "LAK ground state, with core levels and field gradients, in VASP (155 atoms): 617 s on 16 vCPUs (Intel Xeon).", "HSE06 ground state, with core levels and field gradients, in VASP (155 atoms): 2,626 s on 16 vCPUs (AMD EPYC)."]}